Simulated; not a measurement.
{"formula": "K3OI", "space_group": "Pm-3m", "property": "lattice thermal conductivity", "of": {"temperature_K": 600}, "method": {"name": "the phonons' Boltzmann equation with three-phonon, four-phonon and isotope scattering, and wave-like tunnelling between branches, on forces from r²SCAN+rVV10", "program": "The DFT code, phono3py 4.13 and FourPhonon 1.3, with our own scripts for the force constants", "known_error": "In our tests near 300 K, some in PBEsol, crystals that were too anharmonic for this method or had imaginary modes came out at 0.3 to 4 times the measured value."}, "notes": ["Wavevectors q are in the reciprocal axes of the conventional cell.", "The values leave out spin–orbit coupling.", "The remaining notes are on the crystal's structure and ground state.", "The gap in r²SCAN+rVV10 is typically 20 to 30% too narrow, by our tests."], "caution": "Some of these results are doubtful; see the notes after them.", "structure": {"cell": {"a": 5.25}, "sites": [["K", "3c", 0, 0.5, 0.5], ["O", "1b", 0.5, 0.5, 0.5], ["I", "1a", 0, 0, 0]], "relaxed_in": "r²SCAN+rVV10", "starting_structure": "a measured one from the Crystallography Open Database"}, "values": {"conductivity_W_per_m_K": null}, "ground_state": {"method": "r²SCAN+rVV10", "program": "dft", "energy_above_hull_meV_per_atom": 0, "magnetic_order": "none"}, "notes_on_the_results": {"notes": ["The conductivity isn't settled, since in displacements as large as thermal motion's at 600 K the cubic forces are 38.6% of the harmonic ones, and we trust force constants of the lattice at rest only up to 30%. The fitted force constants give no imaginary phonon.", "Its phonons' widths are on average 14.5% of their frequencies, where we trust this perturbation theory only up to 8%. Without four-phonon scattering, whose calculated rates are unsure once they are so high, the mean width would be 6.4%. The solution itself came to 0.50 W/(m K), as a mean over directions. That and the figures below may be far off, and count as no values. In our tests, crystals that were too anharmonic mostly came out at 0.4 to 0.9 times their measured conductivities, but CuI at 4 times. The force constants were fitted to the forces in 74 randomly displaced supercells, with Born charges found by perturbation theory with r²SCAN.", "The heat capacity is 1.42 MJ/(m³ K). In displacements as large as classical thermal motion's, the cubic forces are 39% of the harmonic ones. The strongest bonds set that figure, which says little of a loosely held atom. Over all the modes, most of which carry little heat, the phonons' widths are on average 14.5% of their frequencies, and would be 6.4% without four-phonon scattering. Four-phonon collisions make 33% of the scattering of those that carry the heat.", "Half of the heat is carried by phonons below 46 cm⁻¹, and nine tenths below 189, in a spectrum that reaches 318 and whose widest gap runs from 212 to 235. Half is carried by free paths of over 1.6 nm, in modes that hold 3.2% of the heat capacity. Half is carried by phonons that are faster than 1.8 km/s, and half by those that live longer than 1.2 ps. These medians follow whichever modes still carry the heat, so more scattering can raise them.", "By frequency, in steps of 50 cm⁻¹ from zero, the shares of the heat are 54, 18, 14, 7, 2 and 6%, with 1% above 300. By branch, counted from the lowest at each wavevector, the first 6 carry 19, 19, 19, 1, 2 and 4%, and the other 9 together 36%.", "These are the 8 modes with the largest shares of the heat on this mesh of 2,197 wavevectors, each with its number of equivalent wavevectors, its frequency, speed and lifetime, and their joint share: branch 3 at q = (1/13, 1/13, 0), ×12, 25 cm⁻¹, 3.4 km/s, 6.1 ps, 4.8%; branch 3 at q = (1/13, 0, 0), ×6, 19 cm⁻¹, 3.6 km/s, 8.7 ps, 4.8%; branch 2 at q = (1/13, 1/13, 0), ×12, 17 cm⁻¹, 2.3 km/s, 7.4 ps, 2.7%; branch 1 at q = (1/13, 1/13, 0), ×12, 15 cm⁻¹, 2.1 km/s, 8.4 ps, 2.5%; branch 1 at q = (1/13, 0, 0), ×6, 10 cm⁻¹, 2.1 km/s, 14 ps, 2.4%; branch 2 at q = (1/13, 0, 0), ×6, 10 cm⁻¹, 2.1 km/s, 14 ps, 2.4%; branch 3 at q = (1/13, 1/13, 1/13), ×8, 30 cm⁻¹, 3.2 km/s, 4.5 ps, 1.9%; branch 3 at q = (2/13, 1/13, 0), ×24, 38 cm⁻¹, 2.7 km/s, 2.4 ps, 1.8%. The modes nearest Γ also stand for the longer waves that the mesh misses, so their shares, and those of the lowest frequencies, depend on the mesh. The four-phonon rates are sampled at random, so the lifetime and share of a mode that is scattered mostly that way can be far off.", "It would be 61% higher without four-phonon scattering, the same with one isotope of each element, and 1% higher by relaxation times. Tunnelling between modes gives 29% of it, or 0.15 W/(m K), which is left out of the shares of the heat above. Our own correction for the longest sound waves, which phono3py's mesh samples poorly, gives 6% of the conductivity. In grains of 100 nm, whose walls scatter every phonon, it is 0.47 W/(m K), or 94% as much. Of the heat in those grains, tunnelling aside, half is carried below 50 cm⁻¹ and nine tenths below 193, and the lowest three branches carry 54%. Tunnelling isn't calculated again for the mean values without four-phonon scattering, with one isotope of each element and in grains, but is held at 0.15 W/(m K).", "By the fitted force constants, the lowest optical mode at Γ is 77 cm⁻¹, with 51% of its kinetic energy on I and 43% on K; and the lowest mode of the waves that double the cell, at X, is 50 cm⁻¹, moving the atoms mostly across the wavevector, with 90% of its kinetic energy on I and 10% on K.", "At 600 K its phonons are strongly damped. Heat then also shifts their frequencies, which is left out, and can change the value by a third or more.", "A separate calculation of its harmonic spectrum, by frozen waves, found no imaginary mode at its own wavevectors.", "The remaining notes are on the crystal's structure and ground state.", "Learned potentials relaxed some other structures of this formula and put them higher, and DFT didn't calculate them, so one may still be lower."]}, "run_times": {"this_property": ["Drawing of randomly displaced supercells: 1 s on 4 vCPUs (AMD EPYC).", "r²SCAN+rVV10 single point, 62 runs: from 9 s (25 atoms, 12 k-points) to 29 s (30 atoms, 16 k-points) on 16 vCPUs (AMD EPYC), summing to 14 min.", "r²SCAN+rVV10 single point, 16 runs (20 atoms): from 17 s (12 k-points) to 35 s (16 k-points) on 4 vCPUs (AMD EPYC), summing to 6.2 min.", "r²SCAN DFPT permittivity and Born charges with their ground state (5 atoms, 5×5×5 k-mesh, further k-points of its own for the field's response): 18 s on 4 vCPUs (AMD EPYC).", "phono3py and FourPhonon, phonon Boltzmann transport with three-phonon scattering and randomly sampled four-phonon processes, after a fit of force constants to given forces (5 atoms, 2,197 three-phonon q-points): 71 s on 16 vCPUs (Intel Xeon).", "Together these used 4.5 vCPU-hours."]}}